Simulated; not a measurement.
{"formula": "La2Rh3ZnSn4", "space_group": "P-4m2", "property": "orbital make-up of the electronic states", "method": {"name": "r²SCAN, with Löwdin's projections of the states", "program": "our DFT code", "known_error": "In our tests on 61 crystals, our DFT code and VASP agreed within 0.05 eV on a centre and 1 point on a share nine times in ten, but another choice of orbitals often changes a share by 10 to 60% of itself, and typically moves a centre by 0.1 eV, or by 0.3 for an early metal's d and 0.7 for a metal's p."}, "notes": ["Our DFT code projects the states on free atoms' orbitals, made orthogonal by Löwdin's method, and our own script averages over energy, so counts and shares are approximate.", "A shell's centre is the mean energy of the middle 80% of its filled states, over all its element's atoms, and its marks are the means around their 10% and 90% points. Its count includes its share of the bonds, so a formally empty shell has one too.", "In our tests against measurement (in arXiv:1505.05245 and arXiv:2007.11150), r²SCAN put the d states of Zn and Cd 1.6 to 3.2 eV too high.", "Energies are from the Fermi level, and states are counted down to −12 eV, or −17 for La 5d, Zn 3d, Sn 5s and Sn 5p. A shell may have gaps between its marks, so its centre is a mean and needn't be a level. Weight in a distant band can pull a mark far out, and the centre too.", "Densities of states are of both spins, and are converged to about 5%, except beside narrow peaks and in dips. Those at the Fermi level are averaged over about 0.1 eV, so beside a steep edge they take in its tail.", "The rest of the states lies in shells that aren't named, such as most elements' outer s, or in no orbital, as between the atoms. Most metals' empty p shells aren't projected on, so their neighbours' counts and shares take in part of that weight.", "The d shell of La is wide enough to take in part of the neighbours' states, so its weight in the filled states and at the Fermi level can be too high.", "The f shell of La is empty in the free atom, so its count is mixed in from other states, and its weight in the filled states and at the Fermi level depends much on the projection.", "These states are calculated without spin–orbit coupling, which would split Sn 5p."], "values": {"filled_shells": {"La 5d": {"electrons_per_atom": 2.1, "centre_eV": -2.17, "lower_mark_eV": -6.8, "upper_mark_eV": -0.2}, "La 4f": {"electrons_per_atom": 0.2, "centre_eV": -1.47, "lower_mark_eV": -4.3, "upper_mark_eV": -0.2}, "Rh 4d": {"electrons_per_atom": 8.5, "centre_eV": -2.2, "lower_mark_eV": -3.8, "upper_mark_eV": -0.8}, "Zn 3d": {"electrons_per_atom": 9.9, "centre_eV": -7.6, "lower_mark_eV": -8.1, "upper_mark_eV": -7.2}, "Sn 5s": {"electrons_per_atom": 1.4, "centre_eV": -7.76, "lower_mark_eV": -9.3, "upper_mark_eV": -3.7}, "Sn 5p": {"electrons_per_atom": 2.8, "centre_eV": -2.87, "lower_mark_eV": -5.6, "upper_mark_eV": -0.5}}, "states_at_the_fermi_level_per_eV_per_atom": 0.58, "mean_states_per_eV_per_atom_in_ranges_from_the_fermi_level": {"−1.5 to 0 eV": 0.76, "−0.3 to 0 eV": 0.73, "0 to 0.3 eV": 0.49, "0 to 1.5 eV": 0.42}, "shares_at_the_fermi_level_percent": {"Rh 4d": 30, "Sn 5p": 30, "La 5d": 26, "La 4f": 3, "Sn 5s": 2, "the rest": 7}, "states_at_the_fermi_level_per_eV_per_atom_of_its_element": {"La 5d": 0.76, "La 4f": 0.093, "Rh 4d": 0.59, "Zn 3d": 0.013, "Sn 5s": 0.035, "Sn 5p": 0.44}}, "structure": {"cell": {"a": 4.563, "c": 10.659}, "sites": [["La", "2g", 0, 0.5, 0.2476], ["Rh", "1a", 0, 0, 0], ["Rh", "2g", 0, 0.5, 0.6253], ["Zn", "1b", 0.5, 0.5, 0], ["Sn", "1c", 0.5, 0.5, 0.5], ["Sn", "1d", 0, 0, 0.5], ["Sn", "2g", 0, 0.5, 0.8676]], "relaxed_in": "r²SCAN", "starting_structure": "a calculated one from the Alexandria database"}, "ground_state": {"method": "r²SCAN", "program": "our DFT code", "energy_above_hull_meV_per_atom": 45, "magnetic_order": "none"}, "notes_on_the_results": {"notes": ["Within 1.5 eV of the Fermi level the density of states, per eV and atom and averaged over about 0.1 eV, is highest (0.92) at the lower end of that range. Within 1.5 eV of the Fermi level it is lowest (0.35) at +1.15 eV."]}, "run_times": {"this_property": ["Our DFT code, r²SCAN single point with density of states (10 atoms, 256 k-points, 1,575-point k-mesh for the density of states): 51 s on 16 vCPUs (Intel Xeon)."]}}